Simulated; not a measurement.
{"formula": "Ba2SrY2Cu2PtO10", "space_group": "C2/m", "property": "magnetic ground state among collinear orders", "method": {"name": "r²SCAN+U (U = 3 eV on Cu)", "program": "dft", "known_error": "It can choose the wrong order, or give one to a crystal that really has none, and on three antiferromagnets of divalent Cu in our tests, r²SCAN with a U made the strongest coupling 1.3 to 1.9 times the measured one. Its competing phases and elements may have used one too. Put on one zero, their energies agreed within 0.13 meV per atom in nine of ten, but about one magnetic run in fifty ended in another state."}, "notes": ["The moments are spins alone, and a site's is that within a sphere whose radius is about 0.4 of its atom's shortest bond.", "A label such as O2 counts that element's sites, in the structure's order.", "The values with spin–orbit coupling rest on a further run, with no atom moved and the spins started along c. All the others leave it out.", "In our tests on ten oxides and oxychlorides of divalent Cu, the gap in r²SCAN with a U missed measured ones by 0.4 eV on average, and was from 1.0 too narrow to 0.4 too wide.", "Where Cu is beyond divalent, the gap and the moments can be false: r²SCAN with a U gave both to LaCuO₃, whose films are paramagnetic metals (Wang et al., arXiv:2504.07369, 2025)."], "caution": "Some of these results are doubtful; see the notes after them.", "structure": {"cell": {"a": 12.445, "b": 5.74, "c": 7.333, "beta": 105.52}, "sites": [["Ba", "4i", 0.1499, 0, 0.5276], ["Sr", "2a", 0, 0, 0], ["Y", "4i", 0.3097, 0, 0.1254], ["Cu", "4i", 0.4138, 0, 0.8027], ["Pt", "2d", 0, 0.5, 0.5], ["O", "4i", 0.3335, 0, 0.4531], ["O", "8j", 0.0191, 0.2751, 0.7211], ["O", "8j", 0.1756, 0.2634, 0.1203]], "relaxed_in": "r²SCAN+U (U = 3 eV on Cu)", "starting_structure": "a calculated one from the Materials Project"}, "values": {"magnetic_order": "antiferromagnetic", "kind_of_order_is_decided_in_this_method": true, "net_moment_μB_per_formula_unit": 0.0, "site_moments_μB": {"Cu": [0.64, -0.64], "O2": [0.08, -0.08], "O3": [0.09, -0.09]}, "with_spin_orbit": {"sizes_of_spin_moments_μB": {"Cu": 0.64}}, "without_it_on_the_same_k_points": {"sizes_of_spin_moments_μB": {"Cu": 0.64}}, "list_of_orders": [{"order": "the ground state's order (spins opposed in all of the Cu–Cu pairs at 3.11 Å, all at 5.42 Å, none at 5.74 Å and all at 5.91 Å)", "energy_meV_per_magnetic_atom": -2.7}, {"order": "spins opposed in all of the Cu–Cu pairs at 3.11 Å, all at 5.42 Å, all at 5.74 Å and half at 5.91 Å", "energy_meV_per_magnetic_atom": -2.5}, {"order": "spins opposed in all of the Cu–Cu pairs at 3.11 Å, none at 5.42 Å, none at 5.74 Å and none at 5.91 Å", "energy_meV_per_magnetic_atom": -2.0}, {"order": "spins opposed in all of the Cu–Cu pairs at 3.11 Å, all at 5.42 Å, none at 5.74 Å and none at 5.91 Å", "energy_meV_per_magnetic_atom": -1.8}, {"order": "parallel spins", "energy_meV_per_magnetic_atom": 0}]}, "ground_state": {"method": "r²SCAN+U", "program": "dft", "energy_above_hull_meV_per_atom": 0}, "notes_on_the_results": {"notes": ["By their coarse meshes of k-points, the list's energies can be several meV off.", "Spins are opposed in all of the Cu–Cu pairs at 3.11 Å. The spins form alternating (001) layers, 2.8 to 4.3 Å apart.", "This is the lowest state found from 13 collinear starts. The list's distances and energies, per Cu, are from rougher runs with fewer k-points, on the structure relaxed from parallel spins. With the full k-points, and relaxed only where that promised a gain, this state lies 2.7 meV per Cu below parallel spins. Relaxing this order promised next to no gain, so its structure is the one to which the parallel start relaxed. The list leaves out further states, from −1.8 up.", "The electrons with a U may settle in several states, and this is the lowest that a search found in this cell."]}}